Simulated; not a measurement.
{"material": "amorphous Ge₅₀As₁₇Se₂₄S₉", "nominal_atomic_percent": {"As": 17.0, "Ge": 50.0, "S": 9.0, "Se": 24.0}, "how_its_cells_were_made": "A learned potential (a NEP) cooled 6 melts of about 100 atoms (starting temperature 1200 K) at 0.7 K/ps, under 0.3 GPa, and another, PET-MAD, annealed them. VASP, in r²SCAN+rVV10 without spin, then relaxed each glass's atoms and volume at 0 K. The melts were cooled under a load, which was chosen to bring six trial glasses near their measured densities. So fast a quench leaves more disorder than a real glass has, and the composition may really crystallise or unmix.", "cells": 6, "density": {"method": "The volume that VASP's r²SCAN+rVV10 gave after the learned potential's quench.", "known_error": "It was about 4% under the measured density in 32 chalcogenide glasses and films.", "g_per_cm3": 4.63}, "thermal_conductivity": {"method": "Calculated by the harmonic theory of Allen and Feldman, in r²SCAN+rVV10 without spin, by our plane-wave PAW DFT code. That relaxed each cell's atoms again at its volume, to 0.003 eV/Å, and found its force constants by perturbation theory, at 300 eV and Γ. They were interpolated to 4×4×4 wavevectors, with the long-ranged forces of the Born charges. Those forces are left out in cells 1, 2, 3, 5 and 6, and the levels there are smeared by 0.05 eV. A mode's diffusivity sums its couplings to the others by the heat flux, and we gave that sum's delta function a Gaussian's standard deviation of 0.47 to 0.52 meV, which is four spacings of the lower half of the modes. The modes have Bose–Einstein statistics, and the structure is frozen at every temperature. Anharmonicity, the long free paths of sound waves, any electrons' heat and a film's interfaces are left out.", "known_error": "It usually reads low, and it failed its check on changes. For about 35 chalcogenide glasses and films at room temperature, it gave a median of about 0.75 of the measured value, and 0.6 to 1.15 for eight in ten. Most bulk selenides read about 0.7, as did Ge₂Sb₂Te₅, the best-measured film, while one laboratory's films and two Te-rich glasses mostly read high. It followed the changes among bulk Ge–Ga–Se glasses, but among like tellurides it did worse than assuming none. Other temperatures are unchecked, and many such glasses soften or crystallise below 600 K.", "numerical_tests": "In tests on about ten chalcogenide cells, another k-point moved the value at 300 K by up to 4%, and the recommended 500 eV by about 1% at most. Leaving out the Born charges' forces lowered it by 2 to 6%. VASP's force constants, with our own sum, gave 7% more in one cell. Twice the atoms moved GeSe₂'s by −1 ± 3%.", "at_300_k_w_per_m_k": 0.228, "its_standard_error_over_the_cells": 0.006, "by_cell_at_300_k_w_per_m_k": {"1": 0.239, "2": 0.223, "3": 0.238, "4": 0.245, "5": 0.217, "6": 0.21}, "thermal_diffusivity_at_300_k_mm2_per_s": 0.149, "by_temperature_w_per_m_k": {"100 K": 0.198, "150 K": 0.215, "200 K": 0.223, "250 K": 0.226, "300 K": 0.228, "400 K": 0.23, "500 K": 0.231, "600 K": 0.232}, "notes_on_the_results": {"cautions": ["Cell 2: Its response to a field was very uneven, or off by over 10% by the program's estimate, so it was run again without the field.", "Cell 6: Its response to a field was very uneven, or off by over 10% by the program's estimate, so it was run again without the field."]}}, "minimum_thermal_conductivity": {"method": "Cahill and Pohl's formula, for comparison, with the speeds of sound from Voigt's averages of VASP's r²SCAN+rVV10 elastic constants. For those a learned potential proposed how the ions follow a strain.", "known_error": "It reads high. For about 35 chalcogenides, the value at 300 K was a median 1.3 times the measured one, and 1.1 to 2.1 for eight in ten. Such cells' Young's moduli average about 14% under the measured ones, so the speeds are probably a little low.", "longitudinal_and_transverse_speeds_km_per_s": [3.24, 1.81], "at_300_k_w_per_m_k": 0.43, "at_high_temperature_w_per_m_k": 0.44}, "thermodynamics": {"method": "Our harmonic sums over the same r²SCAN+rVV10 modes of our DFT code, at constant volume.", "known_error": "They weren't checked against measurements. They leave out anharmonicity, expansion, the glass transition and the configurational entropy.", "heat_capacity_j_per_g_k": {"100 K": 0.23, "150 K": 0.282, "200 K": 0.309, "250 K": 0.323, "300 K": 0.331, "400 K": 0.34, "500 K": 0.344, "600 K": 0.346}, "vibrational_entropy_at_300_k_j_per_k_and_mole_of_atoms": 37.2, "zero_point_energy_mev_per_atom": 29.7}, "vibrations": {"method": "Our sums over the same harmonic r²SCAN+rVV10 modes and Allen–Feldman diffusivities of our DFT code, with the cells pooled. A participation ratio is 1 where all atoms share a mode's energy equally.", "known_error": "They weren't checked against measurements. In four cells of various glasses, VASP's wavenumbers agreed within about 5 cm⁻¹ (root mean square). So small a cell describes the lowest band poorly, and overstates a localised mode's participation ratio.", "columns": ["per cent of the modes", "their mean diffusivity in mm²/s", "per cent of the conductivity at 300 K", "their mean participation ratio at Γ", "per cent of the infrared intensity at Γ, by the Born charges of cell 4"], "by_wavenumber_per_cm": {"0 to 50": [9.1, 0.444, 28.9, 0.41, 2.3], "50 to 100": [25.3, 0.236, 42.2, 0.49, 9.9], "100 to 150": [16.0, 0.133, 14.7, 0.4, 13.4], "150 to 200": [12.9, 0.075, 6.5, 0.26, 12.3], "200 to 250": [17.7, 0.044, 5.0, 0.23, 20.6], "250 to 300": [14.2, 0.028, 2.4, 0.16, 26.6], "300 to 350": [2.7, 0.006, 0.1, 0.04, 4.7], "350 to 400": [1.9, 0.003, 0.0, 0.02, 10.1], "400 to 450": [0.1, 0.0, 0.0, 0.02, 0.0]}}, "run_times": ["r²SCAN+rVV10 relaxation, perturbation theory and Allen–Feldman sums in our DFT code, 5 runs (96 to 104 atoms): 583 to 889 s each on 16 vCPUs (AMD EPYC).", "r²SCAN+rVV10 relaxation, perturbation theory with a field and Allen–Feldman sums in our DFT code, 3 runs (104 atoms): 885 to 946 s each on 16 vCPUs (AMD EPYC)."]}